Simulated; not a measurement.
{"formula": "Ti4GaC3", "space_group": "P6_3/mmc", "property": "plasma frequency and Fermi velocity", "method": {"name": "r²SCAN", "program": "The DFT code and BoltzTraP2 26.3.1", "known_error": "In our tests on 28 metals, its plasma frequencies missed the measured ones by 13% in the median and were mostly too high, most of all in the magnets Fe and FeSn, at 1.7 and 2.6 times the measured."}, "notes": ["BoltzTraP2 interpolated the bands from 676 irreducible k-points. The sums over the Fermi surface are at 300 K, without spin–orbit coupling. The plasma frequency is Drude's, unscreened. All electrons are taken to have one mean free path λ, which isn't calculated. Correlations that make electrons heavier are left out."], "values": {"plasma_frequency_eV": 3.13, "rms_fermi_velocity_1e5_m_per_s": 4.58, "resistivity_times_mean_free_path_1e-16_ohm_m2": 23.3, "lowest_plasma_frequency_eV": 1.64, "highest_plasma_frequency_eV": 3.66, "resistivity_times_mean_free_path_along_best_axis_1e-16_ohm_m2": 17.2, "resistivity_times_mean_free_path_along_worst_axis_1e-16_ohm_m2": 76.9}, "structure": {"cell": {"a": 3.08, "c": 23.174}, "sites": [["Ti", "4e", 0, 0, 0.1554], ["Ti", "4f", "1/3", "2/3", 0.0517], ["Ga", "2c", "1/3", "2/3", 0.25], ["C", "2a", 0, 0, 0], ["C", "4f", "1/3", "2/3", 0.6099]], "relaxed_in": "r²SCAN", "starting_structure": "a calculated one from the Materials Project"}, "ground_state": {"method": "r²SCAN", "program": "dft", "energy_above_hull_meV_per_atom": 0, "magnetic_order": "none"}, "notes_on_the_results": {"notes": ["The plasma frequency is 3.66 eV in the ab plane and 1.64 along c, with a root mean square of 3.13. On their own k-mesh, these sums have 0.21 states per eV and atom at the Fermi level.", "The resistivity times λ is 17.2 × 10⁻¹⁶ Ω m² in the ab plane and 76.9 along c, with a harmonic mean of 23.3."]}, "run_times": {"this_property": ["r²SCAN single point with band energies, 7 runs (16 atoms, 338 k-points): from 11 s (bands at 54 k-points) to 30 s (bands at 676 k-points) on 16 vCPUs (AMD EPYC), summing to 2.1 min.", "BoltzTraP2, band interpolation and Boltzmann transport, 4 runs (16 atoms, 6 bands): from 4 s (273 irreducible k-points) to 9 s (676 irreducible k-points) on 4 vCPUs (AMD EPYC), summing to 23 s.", "Together these used 35 vCPU-minutes."]}}